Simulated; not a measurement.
{"formula": "Na2VPN4", "space_group": "I-4", "property": "band gap", "method": {"name": "HSE06, without phonons or spin–orbit coupling, but for the values that name the coupling", "program": "dft", "known_error": "In our tests on 150 semiconductors to which it gave 1 to 4 eV, HSE06 missed the measured gap by 0.3 eV on average, and was up to about 1 eV too narrow in ionic ones."}, "notes": ["Coordinates of k are in the reciprocal axes of the conventional cell."], "structure": {"cell": {"a": 5.077, "c": 7.673}, "sites": [["Na", "2a", 0, 0, 0], ["Na", "2c", 0, 0.5, 0.25], ["V", "2b", 0, 0, 0.5], ["P", "2d", 0, 0.5, 0.75], ["N", "8g", 0.1269, 0.2648, 0.6302]], "relaxed_in": "r²SCAN", "starting_structure": "a calculated one from the Open Quantum Materials Database"}, "values": {"band_gap_eV": 3.13, "gap_type": "indirect", "valence_top_at": "Γ", "conduction_bottom_at": "zone-boundary point k = (0, 0, 1)", "least_direct_gap_eV": 3.19, "least_direct_gap_at": "Γ", "band_gap_with_spin_orbit_eV": 3.13}, "ground_state": {"method": "r²SCAN", "program": "dft", "energy_above_hull_meV_per_atom": 10, "band_gap_eV": 2.18, "magnetic_order": "none"}, "notes_on_the_results": {"notes": ["Spin–orbit coupling doesn't change the gap in r²SCAN on this structure, and so is taken not to change HSE06's."]}, "run_times": {"this_property": ["HSE06 single point with band energies (8 atoms, 5×5×5 k-mesh, bands at 3 k-points): 8 s on 16 vCPUs (AMD EPYC).", "r²SCAN+SOC single point with band energies (8 atoms, 5×5×5 k-mesh, with a search for the band edges over many further k-points): 5 s on 16 vCPUs (AMD EPYC).", "Together these used 3.5 vCPU-minutes.", "Of these, the runs added for a study of the band edges with spin–orbit coupling (methods run: r²SCAN+SOC) used 80 vCPU-seconds.", "A calculation may also rest on runs that weren't added for it."]}}